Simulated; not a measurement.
{"formula": "La2AgAu3Ge4", "space_group": "P-4m2", "property": "Bader charges", "method": {"name": "r²SCAN, with Bader's analysis of the density", "program": "our DFT code", "known_error": "In our tests on over 100 crystals, our DFT code's and VASP's mean charges of an element differed by 0.01 e in the median, and by about 0.3 e at most, in perchlorates, where our DFT code's match a calculation with all the electrons."}, "notes": ["Sites are numbered by element in the order of the structure's list, and are given only where an element's atoms differ by 0.05 e or more.", "A Bader charge is not an oxidation state: in a salt it's usually smaller, and in an alloy it also counts how the atoms share the space.", "Our own script averages the atoms' charges, and gives any maximum of the density on a bond between two like atoms of a non-metal or metalloid to those atoms.", "Electrons between the atoms, as in an electride, count as an atom's unless the density has a maximum there.", "The values leave out spin–orbit coupling."], "values": {"mean_charges_e": {"La": 1.64, "Ag": -0.27, "Au": -0.97, "Ge": -0.02}, "charges_of_unlike_sites_e": {"Au1": -0.82, "Au2": -1.05, "Ge1": 0.1, "Ge2": 0.1, "Ge3": -0.15}, "mean_basin_volumes_Å3": {"La": 22.6, "Ag": 19.8, "Au": 24.0, "Ge": 18.4}}, "structure": {"cell": {"a": 4.479, "c": 10.512}, "sites": [["La", "2g", 0, 0.5, 0.2511], ["Ag", "1a", 0, 0, 0], ["Au", "1b", 0.5, 0.5, 0], ["Au", "2g", 0, 0.5, 0.6266], ["Ge", "1c", 0.5, 0.5, 0.5], ["Ge", "1d", 0, 0, 0.5], ["Ge", "2g", 0, 0.5, 0.8658]], "relaxed_in": "r²SCAN", "starting_structure": "a calculated one from the Alexandria database"}, "ground_state": {"method": "r²SCAN", "program": "our DFT code", "energy_above_hull_meV_per_atom": 10, "magnetic_order": "none"}, "run_times": {"this_property": ["Our DFT code, r²SCAN single point with Bader charges (10 atoms, 432 k-points): 50 s on 4 vCPUs (AMD EPYC)."]}}